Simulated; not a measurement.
{"formula": "KTiCl3", "space_group": "P1", "property": "relaxed structure and formation energy", "method": {"name": "r²SCAN+U+rVV10 (U = 1.4 eV on Ti)", "program": "dft", "known_error": "On oxides and halides with a U in our tests, it missed measured formation enthalpies by 0.03 eV per atom and volumes by 2% on average. Its competing phases and elements may have used one too. Put on one zero, their energies agreed within 0.13 meV per atom in nine of ten, but about one magnetic run in fifty ended in another state."}, "notes": ["DFT took every step of the relaxation. No distortion of lower symmetry was looked for, except any that an order of spins or orbitals brings, so the crystal may be unstable against one.", "The hull is built from a list of measured and predicted phases of these elements, in the same method. Most of those were relaxed by a learned potential and then loosely by DFT, which in a few left the potential's cell as it was.", "The energies of the metals with a U, and of O₂, F₂ and Cl₂, each have a shift that is fitted to measured formation enthalpies.", "A label such as K1 counts that element's sites, in the structure's order.", "The formation energy is relative to bcc K, Ti's fitted energy and Cl₂'s fitted energy.", "Its gap is called direct or indirect in the zone of the magnetic cell, which is twice as large as the crystal's primitive cell and folds its bands.", "In our tests on five chlorides and bromides, the gap in r²SCAN with a U was up to 1.5 eV too narrow.", "r²SCAN+U+rVV10 can choose the wrong magnetic order, or give one to a crystal that really has none.", "With a U, an order of the d orbitals can distort a crystal far more than it really does."], "caution": "Some of these results are doubtful; see the notes after them.", "structure": {"cell": {"a": 6.321, "b": 11.806, "c": 11.939, "alpha": 60.59, "beta": 89.99, "gamma": 89.98}, "sites": [["K", "1a", 0, 0, 0], ["K", "1a", 0.0004, 0.3388, 0.3195], ["K", "1a", 0.0103, 0.6608, 0.6597], ["K", "1a", 0.4973, 0.3238, 0.6746], ["K", "1a", 0.4965, 0.6643, 0.9899], ["K", "1a", 0.5065, 0.0061, 0.3323], ["Ti", "1a", 0.1582, 0.3316, 0.9967], ["Ti", "1a", 0.3642, 0.9998, 0.6623], ["Ti", "1a", 0.3716, 0.6654, 0.3292], ["Ti", "1a", 0.6447, 0.3322, 0.9959], ["Ti", "1a", 0.8502, 0.9989, 0.6634], ["Ti", "1a", 0.8572, 0.6645, 0.3303], ["Cl", "1a", 0.1079, 0.0328, 0.484], ["Cl", "1a", 0.1077, 0.1441, 0.7], ["Cl", "1a", 0.1091, 0.8176, 0.8087], ["Cl", "1a", 0.1146, 0.6912, 0.1525], ["Cl", "1a", 0.1153, 0.8169, 0.3577], ["Cl", "1a", 0.1165, 0.4848, 0.4802], ["Cl", "1a", 0.3999, 0.506, 0.833], ["Cl", "1a", 0.4005, 0.1677, 0.9835], ["Cl", "1a", 0.4008, 0.3239, 0.1692], ["Cl", "1a", 0.6071, 0.9754, 0.8428], ["Cl", "1a", 0.608, 0.8439, 0.6343], ["Cl", "1a", 0.609, 0.1814, 0.5091], ["Cl", "1a", 0.6152, 0.5207, 0.2862], ["Cl", "1a", 0.6146, 0.6279, 0.5135], ["Cl", "1a", 0.6158, 0.8503, 0.1843], ["Cl", "1a", 0.8998, 0.1598, 0.1578], ["Cl", "1a", 0.9002, 0.4937, 0.0071], ["Cl", "1a", 0.9007, 0.3407, 0.8264]], "relaxed_in": "r²SCAN+U+rVV10 (U = 1.4 eV on Ti)", "before_relaxation": {"source": "a calculated one from the Materials Project", "space_group": "P6_3", "cell": {"a": 12.631, "c": 5.634}, "sites": [["K", "6c", 0.004, 0.3379, 0], ["Ti", "2a", 0, 0, 0.1647], ["Ti", "2b", "1/3", "2/3", 0.3212], ["Ti", "2b", "1/3", "2/3", 0.7691], ["Cl", "6c", 0.0361, 0.8554, 0.9147], ["Cl", "6c", 0.1609, 0.6399, 0.0463], ["Cl", "6c", 0.1799, 0.4838, 0.5444]]}}, "values": {"formation_energy_eV_per_atom": -2.027, "energy_above_hull_meV_per_atom": 10, "band_gap_eV": 1.84, "gap_is_direct": true, "least_direct_gap_eV": 1.84, "density_g_per_cm3": 2.48, "volume_Å3_per_atom": 25.87, "magnetic_order": "antiferromagnetic", "kind_of_order_is_decided_in_this_method": false, "net_moment_μB_per_formula_unit": 0.0, "dimensions_of_bonding": 3, "is_polar": true, "nearest_neighbours_Å": {"Ti–Cl": 2.53, "K–Cl": 3.14}, "neighbours": {"K1, K3 and K6": "9 Cl at 3.16 to 3.95 Å [more Cl from 4.23 Å]", "K2, K4 and K5": "8 Cl at 3.14 to 3.77 Å [more Cl from 3.97 Å]", "Ti1, Ti3, Ti4 and Ti6": "6 Cl at 2.53 to 2.58 Å and 2 Ti at 3.07 to 3.25 Å [TiCl₆ octahedron, angles 84 to 97°]", "Ti2 and Ti5": "6 Cl at 2.54 to 2.57 Å and 1 Ti at 3.07 Å [TiCl₆ octahedron, angles 83 to 97°]", "Cl1, Cl3, Cl4, Cl5, Cl6, Cl8, Cl11, Cl12 and Cl14": "2 Ti at 2.53 to 2.58 Å (74 to 79° apart) and 3 K (2 at 3.16 to 3.27 and 1 at 3.67 to 3.95 Å)", "Cl2, Cl13 and Cl15": "2 Ti at 2.53 to 2.55 Å (75 to 79° apart) and 2 K at 3.14 to 3.19 Å", "Cl7, Cl9, Cl10, Cl16, Cl17 and Cl18": "2 Ti at 2.53 to 2.58 Å (74 to 79° apart) and 3 K at 3.16 to 3.68 Å"}, "shortest_distances_of_other_pairs_Å": {"K–Ti": 3.99}, "lowest_mixture_of_other_formulas": [{"formula": "TiCl2", "space_group": "P-3m1", "share_of_atoms": 0.6, "formation_energy_eV_per_atom": -1.881, "structure_is_from": "the Materials Project"}, {"formula": "KCl", "space_group": "Fm-3m", "share_of_atoms": 0.4, "formation_energy_eV_per_atom": -2.232, "structure_is_from": "the Materials Project"}], "energy_above_that_mixture_meV_per_atom": -6}, "notes_on_the_results": {"notes": ["A second start reached a lower form with another magnetic state, so the kind of order isn't decided.", "The crystal's relaxation began in space group P6_3 with 30 atoms in the primitive cell, and didn't keep that symmetry.", "Through its 6 Cl, each Ti shares faces with 2 Ti. That count leaves out K.", "Started from a learned potential's guess instead, DFT relaxes the crystal into another form, with space group P1 and 25.73 Å³ per atom, which is 6 meV per atom lower. That form is ferrimagnetic, with moments of up to 1.60 μB within atomic spheres.", "The crystal lies 10 meV per atom above another structure of this formula, one from our own calculations in space group Pnma. That structure has a formation energy of −2.038 eV per atom and 25.4 Å³ per atom, and is listed with 20 atoms in its primitive cell. On its own mesh of k-points, that structure's gap is 2.1 eV in r²SCAN+U+rVV10 (a full calculation may find another magnetic order, and a gap that differs by about 1 eV).", "Occupations of the d shells' natural orbitals, out of 1 for each spin, with U = 1.4 eV on Ti: Ti4, majority 0.99, 0.96, 0.14 × 2, 0.05 and minority 0.13 × 2, 0.07, 0.04 × 2; Ti1, majority 0.99, 0.96, 0.14 × 2, 0.05 and minority 0.13 × 2, 0.07, 0.04 × 2; Ti5, majority 0.99, 0.96, 0.14 × 2, 0.05 and minority 0.13 × 2, 0.07, 0.04 × 2; Ti3, majority 0.99, 0.96, 0.14 × 2, 0.05 and minority 0.13 × 2, 0.07, 0.04 × 2. Other sites are left out.", "The electrons with a U may settle in several states, and this is the lowest that a search found in this cell. The orbitals with a U have less symmetry than the starting structure, and the atoms were free to follow."]}, "run_times": {"relaxation_and_ground_state": ["The learned potential PET-MAD, first guess at the structure, which DFT may not use (30 atoms): 13 s on 4 vCPUs (AMD EPYC).", "r²SCAN+U+rVV10 single point, 12 runs (spin-polarised): from 99 s to 24 min (both of those: 30 atoms, 20 k-points) on 16 vCPUs (AMD EPYC), summing to 2.0 h.", "r²SCAN+U+rVV10 search for the lowest filling of the orbitals, 6 runs (spin-polarised, light settings): from 46 s (30 atoms, 8 k-points) to 44 min (30 atoms, 12 k-points) on 16 vCPUs (AMD EPYC), summing to 92 min.", "r²SCAN+U+rVV10 single point, 124 runs: from 16 s (30 atoms, 12 k-points, spin-polarised, light settings) to 21 min (60 atoms, 36 k-points, spin-polarised) on 16 vCPUs (AMD EPYC), summing to 3.1 h.", "r²SCAN+U+rVV10 relaxation, 17 runs (spin-polarised): from 54 s (30 atoms, 12 k-points, 3 steps) to 18 min (60 atoms, 36 k-points, 7 steps) on 16 vCPUs (AMD EPYC), summing to 77 min.", "r²SCAN+U+rVV10 relaxation (60 atoms, 48 k-points, spin-polarised, 5 steps): 20 min on 32 vCPUs (AMD EPYC).", "r²SCAN+U+rVV10 single point with band energies, 2 runs (60 atoms, 36 k-points, spin-polarised): 7.1 min (bands at 53 k-points) and 12 min (bands at 80 k-points) on 16 vCPUs (AMD EPYC).", "Together these used 144 vCPU-hours."]}}